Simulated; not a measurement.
{"material": "amorphous Hf₀.₇In₀.₃O₁.₈₅ on GaN", "family": "amorphous insulators on GaN and silicon carbide", "design": {"channel": "GaN", "host": "Hf", "guest": "In", "share": 0.3, "nitrogen": 0}, "what": "one periodic stack of amorphous Hf₀.₇In₀.₃O₁.₈₅ and GaN(0001), with two interfaces", "formula": "Ga120Hf28In12H18N120O83", "method": "Quenched from the melt with the learned potential PET-MAD, and partly relaxed in r²SCAN with the channel's inner planes held. The barriers use this stack's line-up, HSE06 edges for the channel, and dielectric-dependent PBE0 edges for the vibrating glass. The channel is two mirrored halves, whose backs are capped with hydrogen and face each other across a gap.", "check_against_measurements": {"summary": "Barriers for holes were compared with 18 photoemission values from three groups, mostly of simple oxides on GaN. A change of insulator within one group's values was 0.63 eV off, against 1.03 eV for predicting no change, but among the metal oxides alone it was hardly better than predicting no change. Barriers for electrons failed the same check (1.6 eV off, no better than no change), and oxynitrides, the interface's own dipole and the other properties are unchecked.", "properties": {"barrier for holes": {"bar": "missed, with an error in a change of 0.63 eV, where 0.5 was allowed and predicting no change gives 1.03", "least_change_taken_as_resolved": "0.65 eV"}}, "failed": {"barrier for electrons": "an error in a change of 1.63 eV, against a bar of 0.50 and 1.60 for predicting no change"}}, "known_limit": "Against 12 measured cases on GaN and SiC, ten of this method's conduction edges were within about 0.8 eV, as often high as low. MgO's was about 3 eV too low, and that of an oxide of Al and Ti 1.5 eV too high. So a change in the barrier for electrons between insulators was no better than predicting none.", "caveats": ["By our own rule, a cell is partly crystallised if its cations' strongest Bragg peak is over half a perfect crystal's. Glassy ones have 0.15 to 0.4 of it, and some lie between.", "The hybrid's gaps of these glasses can miss those of real films by about 2 eV either way. Silica's is 9.9 eV against a measured 8.9 (Afanas'ev and Stesmans, 2000), and MgO's barriers on GaN are 2.3 eV for holes and 0.1 for electrons, against a measured 1.2 and 2.8 (Supardan and colleagues, 2019)."], "against_photoemission": "This very pair wasn't compared. In the check's HfO₂ on GaN, the barrier for holes is 0.31 eV above the median of 2 series of measurements (whose values span 1.3 eV). This design may miss by another amount.", "quench_ps": 13.8, "partly_crystallised": false, "strongest_bragg_peak_of_the_cations": 0.289, "barriers_ev": {"electrons": 0.631, "holes": 1.092}, "r2scan_gap_at_one_k_point_ev": 2.386, "largest_force_left_ev_angstrom": 0.05, "structure_from_learned_potential": {"lattice_angstrom": [[9.567, 5.524, 0.0], [-9.567, 5.524, 0.0], [0.0, 0.0, 46.613]], "sites_fractional": [["Ga", 0.998, 0.4996, 0.6025], ["Ga", 0.1698, 0.8349, 0.6004], ["Ga", 0.9998, 0.9982, 0.6013], ["Ga", 0.164, 0.3317, 0.6019], ["Ga", 0.3327, 0.6662, 0.6007], ["Ga", 0.3297, 0.1669, 0.604], ["Ga", 0.4975, 0.4976, 0.6011], ["Ga", 0.6674, 0.8336, 0.6001], ["Ga", 0.5115, 0.0067, 0.6005], ["Ga", 0.666, 0.3362, 0.603], ["Ga", 0.8354, 0.6662, 0.6022], ["Ga", 0.8385, 0.175, 0.5991], ["N", 0.1662, 0.6658, 0.5879], ["N", 0.3395, 0.0047, 0.589], ["N", 0.1651, 0.1659, 0.588], ["N", 0.332, 0.499, 0.5881], ["N", 0.5004, 0.8329, 0.5875], ["N", 0.4969, 0.3313, 0.5887], ["N", 0.667, 0.6653, 0.5885], ["N", 0.8342, 0.0011, 0.5876], ["N", 0.6703, 0.1745, 0.5871], ["N", 0.8313, 0.5008, 0.5879], ["N", 0.0003, 0.832, 0.588], ["N", 0.0054, 0.3393, 0.587], ["Ga", 0.166, 0.6659, 0.5462], ["Ga", 0.3344, 0.0014, 0.5467], ["Ga", 0.167, 0.1669, 0.5464], ["Ga", 0.3329, 0.4995, 0.5462], ["Ga", 0.4998, 0.8331, 0.5457], ["Ga", 0.4996, 0.3324, 0.5467], ["Ga", 0.667, 0.6661, 0.5462], ["Ga", 0.8339, 0.0002, 0.5459], ["Ga", 0.667, 0.1683, 0.5457], ["Ga", 0.8329, 0.4998, 0.5464], ["Ga", 0.9997, 0.8329, 0.5461], ["Ga", 0.0015, 0.3349, 0.5458], ["N", 0.0, 0.5, 0.5325], ["N", 0.1667, 0.8333, 0.5325], ["N", 0.0, 0.0, 0.5325], ["N", 0.1667, 0.3333, 0.5325], ["N", 0.3333, 0.6667, 0.5325], ["N", 0.3333, 0.1667, 0.5325], ["N", 0.5, 0.5, 0.5325], ["N", 0.6667, 0.8333, 0.5325], ["N", 0.5, 0.0, 0.5325], ["N", 0.6667, 0.3333, 0.5325], ["N", 0.8333, 0.6667, 0.5325], ["N", 0.8333, 0.1667, 0.5325], ["Ga", 0.0, 0.5, 0.4905], ["Ga", 0.1667, 0.8333, 0.4905], ["Ga", 0.0, 0.0, 0.4905], ["Ga", 0.1667, 0.3333, 0.4905], ["Ga", 0.3333, 0.6667, 0.4905], ["Ga", 0.3333, 0.1667, 0.4905], ["Ga", 0.5, 0.5, 0.4905], ["Ga", 0.6667, 0.8333, 0.4905], ["Ga", 0.5, 0.0, 0.4905], ["Ga", 0.6667, 0.3333, 0.4905], ["Ga", 0.8333, 0.6667, 0.4905], ["Ga", 0.8333, 0.1667, 0.4905], ["N", 0.1667, 0.6667, 0.4768], ["N", 0.3333, 1.0, 0.4768], ["N", 0.1667, 0.1667, 0.4768], ["N", 0.3333, 0.5, 0.4768], ["N", 0.5, 0.8333, 0.4768], ["N", 0.5, 0.3333, 0.4768], ["N", 0.6667, 0.6667, 0.4768], ["N", 0.8333, 1.0, 0.4768], ["N", 0.6667, 0.1667, 0.4768], ["N", 0.8333, 0.5, 0.4768], ["N", 0.0, 0.8333, 0.4768], ["N", 1.0, 0.3333, 0.4768], ["Ga", 0.1667, 0.6667, 0.4348], ["Ga", 0.3333, 1.0, 0.4348], ["Ga", 0.1667, 0.1667, 0.4348], ["Ga", 0.3333, 0.5, 0.4348], ["Ga", 0.5, 0.8333, 0.4348], ["Ga", 0.5, 0.3333, 0.4348], ["Ga", 0.6667, 0.6667, 0.4348], ["Ga", 0.8333, 1.0, 0.4348], ["Ga", 0.6667, 0.1667, 0.4348], ["Ga", 0.8333, 0.5, 0.4348], ["Ga", 0.0, 0.8333, 0.4348], ["Ga", 1.0, 0.3333, 0.4348], ["N", 0.0, 0.5, 0.421], ["N", 0.1667, 0.8333, 0.421], ["N", 0.0, 0.0, 0.421], ["N", 0.1667, 0.3333, 0.421], ["N", 0.3333, 0.6667, 0.421], ["N", 0.3333, 0.1667, 0.421], ["N", 0.5, 0.5, 0.421], ["N", 0.6667, 0.8333, 0.421], ["N", 0.5, 0.0, 0.421], ["N", 0.6667, 0.3333, 0.421], ["N", 0.8333, 0.6667, 0.421], ["N", 0.8333, 0.1667, 0.421], ["Ga", 0.0, 0.5, 0.3791], ["Ga", 0.1667, 0.8333, 0.3791], ["Ga", 0.0, 0.0, 0.3791], ["Ga", 0.1667, 0.3333, 0.3791], ["Ga", 0.3333, 0.6667, 0.3791], ["Ga", 0.3333, 0.1667, 0.3791], ["Ga", 0.5, 0.5, 0.3791], ["Ga", 0.6667, 0.8333, 0.3791], ["Ga", 0.5, 0.0, 0.3791], ["Ga", 0.6667, 0.3333, 0.3791], ["Ga", 0.8333, 0.6667, 0.3791], ["Ga", 0.8333, 0.1667, 0.3791], ["N", 0.1667, 0.6667, 0.3653], ["N", 0.3333, 1.0, 0.3653], ["N", 0.1667, 0.1667, 0.3653], ["N", 0.3333, 0.5, 0.3653], ["N", 0.5, 0.8333, 0.3653], ["N", 0.5, 0.3333, 0.3653], ["N", 0.6667, 0.6667, 0.3653], ["N", 0.8333, 1.0, 0.3653], ["N", 0.6667, 0.1667, 0.3653], ["N", 0.8333, 0.5, 0.3653], ["N", 0.0, 0.8333, 0.3653], ["N", 1.0, 0.3333, 0.3653], ["H", 0.3333, 1.0, 0.3434], ["H", 0.1667, 0.1667, 0.3434], ["H", 0.3333, 0.5, 0.3434], ["H", 0.5, 0.8333, 0.3434], ["H", 0.6667, 0.6667, 0.3434], ["H", 0.6667, 0.1667, 0.3434], ["H", 0.8333, 0.5, 0.3434], ["H", 0.0, 0.8333, 0.3434], ["H", 1.0, 0.3333, 0.3434], ["Ga", 0.997, 0.5027, 0.9998], ["Ga", 0.1682, 0.8364, 0.0016], ["Ga", 0.0021, 0.0009, 0.9987], ["Ga", 0.1687, 0.3319, 0.0011], ["Ga", 0.3279, 0.6653, 0.0011], ["Ga", 0.3413, 0.1696, 0.9992], ["Ga", 0.4966, 0.5023, 0.0003], ["Ga", 0.6647, 0.8291, 0.0014], ["Ga", 0.5009, 0.0006, 0.9996], ["Ga", 0.6672, 0.3334, 0.0019], ["Ga", 0.825, 0.6609, 0.9997], ["Ga", 0.8323, 0.1638, 0.9979], ["N", 0.1624, 0.6667, 0.0146], ["N", 0.3364, 0.0015, 0.0143], ["N", 0.1704, 0.165, 0.0135], ["N", 0.3296, 0.5, 0.0149], ["N", 0.4974, 0.832, 0.0134], ["N", 0.5013, 0.3376, 0.0138], ["N", 0.6639, 0.6648, 0.015], ["N", 0.8344, 0.9994, 0.013], ["N", 0.6692, 0.1653, 0.0139], ["N", 0.833, 0.5005, 0.0147], ["N", 0.9953, 0.8309, 0.0124], ["N", 0.9981, 0.3334, 0.0118], ["Ga", 0.1659, 0.6664, 0.056], ["Ga", 0.3343, 0.0007, 0.0558], ["Ga", 0.1675, 0.1661, 0.0554], ["Ga", 0.3332, 0.5001, 0.0561], ["Ga", 0.4996, 0.8334, 0.0555], ["Ga", 0.4999, 0.3339, 0.0556], ["Ga", 0.6664, 0.6661, 0.0561], ["Ga", 0.834, 0.0004, 0.0552], ["Ga", 0.6675, 0.1661, 0.0555], ["Ga", 0.8337, 0.5005, 0.056], ["Ga", 0.9988, 0.833, 0.0551], ["Ga", 0.9992, 0.3332, 0.0549], ["N", 0.0, 0.5, 0.0694], ["N", 0.1667, 0.8333, 0.0694], ["N", 0.0, 0.0, 0.0694], ["N", 0.1667, 0.3333, 0.0694], ["N", 0.3333, 0.6667, 0.0694], ["N", 0.3333, 0.1667, 0.0694], ["N", 0.5, 0.5, 0.0694], ["N", 0.6667, 0.8333, 0.0694], ["N", 0.5, 0.0, 0.0694], ["N", 0.6667, 0.3333, 0.0694], ["N", 0.8333, 0.6667, 0.0694], ["N", 0.8333, 0.1667, 0.0694], ["Ga", 0.0, 0.5, 0.1114], ["Ga", 0.1667, 0.8333, 0.1114], ["Ga", 0.0, 0.0, 0.1114], ["Ga", 0.1667, 0.3333, 0.1114], ["Ga", 0.3333, 0.6667, 0.1114], ["Ga", 0.3333, 0.1667, 0.1114], ["Ga", 0.5, 0.5, 0.1114], ["Ga", 0.6667, 0.8333, 0.1114], ["Ga", 0.5, 0.0, 0.1114], ["Ga", 0.6667, 0.3333, 0.1114], ["Ga", 0.8333, 0.6667, 0.1114], ["Ga", 0.8333, 0.1667, 0.1114], ["N", 0.1667, 0.6667, 0.1252], ["N", 0.3333, 1.0, 0.1252], ["N", 0.1667, 0.1667, 0.1252], ["N", 0.3333, 0.5, 0.1252], ["N", 0.5, 0.8333, 0.1252], ["N", 0.5, 0.3333, 0.1252], ["N", 0.6667, 0.6667, 0.1252], ["N", 0.8333, 1.0, 0.1252], ["N", 0.6667, 0.1667, 0.1252], ["N", 0.8333, 0.5, 0.1252], ["N", 0.0, 0.8333, 0.1252], ["N", 1.0, 0.3333, 0.1252], ["Ga", 0.1667, 0.6667, 0.1672], ["Ga", 0.3333, 1.0, 0.1672], ["Ga", 0.1667, 0.1667, 0.1672], ["Ga", 0.3333, 0.5, 0.1672], ["Ga", 0.5, 0.8333, 0.1672], ["Ga", 0.5, 0.3333, 0.1672], ["Ga", 0.6667, 0.6667, 0.1672], ["Ga", 0.8333, 1.0, 0.1672], ["Ga", 0.6667, 0.1667, 0.1672], ["Ga", 0.8333, 0.5, 0.1672], ["Ga", 0.0, 0.8333, 0.1672], ["Ga", 1.0, 0.3333, 0.1672], ["N", 0.0, 0.5, 0.1809], ["N", 0.1667, 0.8333, 0.1809], ["N", 0.0, 0.0, 0.1809], ["N", 0.1667, 0.3333, 0.1809], ["N", 0.3333, 0.6667, 0.1809], ["N", 0.3333, 0.1667, 0.1809], ["N", 0.5, 0.5, 0.1809], ["N", 0.6667, 0.8333, 0.1809], ["N", 0.5, 0.0, 0.1809], ["N", 0.6667, 0.3333, 0.1809], ["N", 0.8333, 0.6667, 0.1809], ["N", 0.8333, 0.1667, 0.1809], ["Ga", 0.0, 0.5, 0.2229], ["Ga", 0.1667, 0.8333, 0.2229], ["Ga", 0.0, 0.0, 0.2229], ["Ga", 0.1667, 0.3333, 0.2229], ["Ga", 0.3333, 0.6667, 0.2229], ["Ga", 0.3333, 0.1667, 0.2229], ["Ga", 0.5, 0.5, 0.2229], ["Ga", 0.6667, 0.8333, 0.2229], ["Ga", 0.5, 0.0, 0.2229], ["Ga", 0.6667, 0.3333, 0.2229], ["Ga", 0.8333, 0.6667, 0.2229], ["Ga", 0.8333, 0.1667, 0.2229], ["N", 0.1667, 0.6667, 0.2366], ["N", 0.3333, 1.0, 0.2366], ["N", 0.1667, 0.1667, 0.2366], ["N", 0.3333, 0.5, 0.2366], ["N", 0.5, 0.8333, 0.2366], ["N", 0.5, 0.3333, 0.2366], ["N", 0.6667, 0.6667, 0.2366], ["N", 0.8333, 1.0, 0.2366], ["N", 0.6667, 0.1667, 0.2366], ["N", 0.8333, 0.5, 0.2366], ["N", 0.0, 0.8333, 0.2366], ["N", 1.0, 0.3333, 0.2366], ["H", 0.3333, 1.0, 0.2585], ["H", 0.1667, 0.1667, 0.2585], ["H", 0.3333, 0.5, 0.2585], ["H", 0.5, 0.8333, 0.2585], ["H", 0.6667, 0.6667, 0.2585], ["H", 0.6667, 0.1667, 0.2585], ["H", 0.8333, 0.5, 0.2585], ["H", 0.0, 0.8333, 0.2585], ["H", 1.0, 0.3333, 0.2585], ["In", 0.3701, 0.8628, 0.6574], ["O", 0.0227, 0.5533, 0.7483], ["O", 0.1845, 0.849, 0.9621], ["O", 0.2866, 0.8374, 0.6957], ["In", 0.4814, 0.3065, 0.6704], ["O", 0.4475, 0.9852, 0.7397], ["O", 0.9753, 0.0349, 0.7487], ["O", 0.8463, 0.1402, 0.9573], ["O", 0.7659, 0.3042, 0.9133], ["O", 0.1301, 0.1226, 0.9073], ["O", 0.9836, 0.5333, 0.9595], ["Hf", 0.3164, 0.5025, 0.6656], ["O", 0.2008, 0.0624, 0.8537], ["O", 0.1615, 0.3313, 0.8582], ["Hf", 0.0692, 0.1284, 0.8672], ["O", 0.9855, 0.5681, 0.9034], ["Hf", 0.1387, 0.1393, 0.7754], ["O", 0.1705, 0.332, 0.6422], ["Hf", 0.2924, 0.011, 0.7209], ["O", 0.5301, 0.0177, 0.9603], ["O", 0.2, 0.5149, 0.6973], ["O", 0.6174, 0.2964, 0.7431], ["O", 0.6351, 0.2353, 0.8517], ["Hf", 0.8109, 0.9716, 0.7248], ["O", 0.323, 0.2892, 0.7963], ["Hf", 0.545, 0.1756, 0.9331], ["O", 0.1222, 0.6684, 0.7965], ["O", 0.1858, 0.8413, 0.6395], ["O", 0.9213, 0.3725, 0.8604], ["O", 0.3772, 0.1649, 0.9606], ["Hf", 0.505, 0.8538, 0.7546], ["O", 0.2988, 0.3263, 0.6902], ["Hf", 0.7674, 0.191, 0.8801], ["O", 0.9238, 0.3619, 0.7985], ["In", 0.5905, 0.3943, 0.8743], ["Hf", 0.6354, 0.1586, 0.7203], ["O", 0.1773, 0.328, 0.9614], ["O", 0.6674, 0.4424, 0.7985], ["O", 0.5841, 0.3767, 0.9172], ["Hf", 0.4995, 0.2996, 0.7744], ["O", 0.833, 0.6717, 0.6432], ["O", 0.7834, 0.2964, 0.6936], ["O", 0.4947, 0.4728, 0.7483], ["Hf", 0.0232, 0.1836, 0.9348], ["O", 0.792, 0.5478, 0.8538], ["O", 0.3375, 0.6667, 0.641], ["Hf", 0.2886, 0.726, 0.8205], ["O", 0.2781, 0.55, 0.8015], ["O", 0.7115, 0.0411, 0.8467], ["O", 0.5526, 0.0014, 0.6393], ["Hf", 0.1264, 0.153, 0.6686], ["O", 0.2494, 0.6357, 0.9095], ["Hf", 0.1432, 0.6864, 0.9363], ["O", 0.2855, 0.6475, 0.962], ["O", 0.0392, 0.0877, 0.817], ["In", 0.1999, 0.0213, 0.9374], ["O", 0.9198, 0.8815, 0.863], ["In", 0.3175, 0.4672, 0.7308], ["In", 0.0252, 0.8216, 0.6663], ["Hf", 0.6655, 0.6204, 0.7278], ["O", 0.3871, 0.9174, 0.8442], ["O", 0.661, 0.8118, 0.962], ["O", 0.7808, 0.7935, 0.697], ["O", 0.666, 0.5056, 0.6894], ["In", 0.6877, 0.614, 0.8204], ["O", 0.8295, 0.6589, 0.7485], ["Hf", 0.8015, 0.4807, 0.9341], ["O", 0.6556, 0.3542, 0.6424], ["O", 0.1479, 0.3367, 0.7586], ["O", 0.9651, 0.487, 0.6403], ["O", 0.1163, 0.8331, 0.9083], ["Hf", 0.0929, 0.4704, 0.7779], ["O", 0.5224, 0.1552, 0.7961], ["Hf", 0.6613, 0.6673, 0.6645], ["O", 0.4655, 0.5672, 0.9096], ["In", 0.274, 0.9476, 0.8755], ["O", 0.682, 0.3265, 0.963], ["O", 0.1432, 0.8221, 0.7375], ["O", 0.3111, 0.1803, 0.6432], ["O", 0.1021, 0.7814, 0.8497], ["O", 0.4926, 0.6111, 0.692], ["Hf", 0.1088, 0.479, 0.8801], ["O", 0.1274, 0.9421, 0.7854], ["Hf", 0.8302, 0.4594, 0.6697], ["O", 0.6846, 0.8361, 0.6407], ["O", 0.4726, 0.8656, 0.7967], ["Hf", 0.1502, 0.6567, 0.7148], ["O", 0.031, 0.0278, 0.959], ["O", 0.6445, 0.7866, 0.7434], ["O", 0.2517, 0.6109, 0.8538], ["Hf", 0.557, 0.0471, 0.8236], ["O", 0.6941, 0.8362, 0.9079], ["In", 0.8043, 0.4015, 0.8251], ["O", 0.6467, 0.9889, 0.6964], ["O", 0.897, 0.7361, 0.8057], ["Hf", 0.7504, 0.0256, 0.6607], ["Hf", 0.9448, 0.7087, 0.8806], ["O", 0.9896, 0.6397, 0.6897], ["O", 0.3733, 0.0821, 0.9078], ["Hf", 0.0489, 0.911, 0.8248], ["In", 0.7107, 0.8623, 0.8647], ["O", 0.7064, 0.0499, 0.7479], ["O", 0.0118, 0.9917, 0.6408], ["O", 0.6221, 0.7489, 0.8295], ["O", 0.8476, 0.1876, 0.6375], ["O", 0.1476, 0.0056, 0.6912], ["In", 0.3192, 0.4207, 0.8277], ["O", 0.5044, 0.4621, 0.8455], ["O", 0.7736, 0.6183, 0.9613], ["O", 0.465, 0.1403, 0.6952], ["O", 0.5999, 0.0517, 0.9046], ["O", 0.907, 0.129, 0.8927], ["Hf", 0.0076, 0.7283, 0.7694], ["Hf", 0.6384, 0.6568, 0.9336], ["O", 0.7815, 0.6336, 0.9076], ["O", 0.3007, 0.1545, 0.7492], ["O", 0.9267, 0.0853, 0.6873], ["O", 0.4748, 0.5281, 0.962], ["In", 0.6641, 0.9668, 0.9369], ["Hf", 0.3081, 0.5106, 0.936], ["O", 0.491, 0.5081, 0.6414], ["O", 0.3282, 0.671, 0.7432], ["O", 0.1244, 0.3731, 0.9134]]}, "structure_after_r2scan": {"lattice_angstrom": [[9.567, 5.524, 0.0], [-9.567, 5.524, 0.0], [0.0, 0.0, 46.613]], "sites_fractional": [["Ga", 0.9978, 0.4996, 0.6029], ["Ga", 0.1692, 0.8348, 0.6008], ["Ga", 1.0, 0.9988, 0.6016], ["Ga", 0.1639, 0.3317, 0.6021], ["Ga", 0.3328, 0.6665, 0.6008], ["Ga", 0.3298, 0.1671, 0.6042], ["Ga", 0.4972, 0.4977, 0.6013], ["Ga", 0.6675, 0.8338, 0.6002], ["Ga", 0.5114, 0.0064, 0.6009], ["Ga", 0.6658, 0.3363, 0.6031], ["Ga", 0.8351, 0.6661, 0.6023], ["Ga", 0.838, 0.1747, 0.5996], ["N", 0.1661, 0.666, 0.5881], ["N", 0.3393, 0.0045, 0.5892], ["N", 0.1654, 0.1662, 0.5882], ["N", 0.3319, 0.4991, 0.5882], ["N", 0.5006, 0.833, 0.5876], ["N", 0.497, 0.3317, 0.5888], ["N", 0.6669, 0.6653, 0.5886], ["N", 0.8342, 0.0013, 0.5878], ["N", 0.6701, 0.1743, 0.5874], ["N", 0.8315, 0.5006, 0.5881], ["N", 0.0001, 0.8323, 0.5882], ["N", 0.005, 0.339, 0.5872], ["Ga", 0.166, 0.6659, 0.5464], ["Ga", 0.3345, 0.0015, 0.5468], ["Ga", 0.167, 0.1669, 0.5465], ["Ga", 0.3328, 0.4995, 0.5463], ["Ga", 0.4998, 0.8332, 0.5458], ["Ga", 0.4995, 0.3324, 0.5468], ["Ga", 0.667, 0.6661, 0.5464], ["Ga", 0.834, 0.0004, 0.546], ["Ga", 0.667, 0.1683, 0.5459], ["Ga", 0.8329, 0.4998, 0.5466], ["Ga", 0.9996, 0.8329, 0.5463], ["Ga", 0.0014, 0.3349, 0.546], ["N", 0.0, 0.5, 0.5325], ["N", 0.1667, 0.8333, 0.5325], ["N", 0.0, 0.0, 0.5325], ["N", 0.1667, 0.3333, 0.5325], ["N", 0.3333, 0.6667, 0.5325], ["N", 0.3333, 0.1667, 0.5325], ["N", 0.5, 0.5, 0.5325], ["N", 0.6667, 0.8333, 0.5325], ["N", 0.5, 0.0, 0.5325], ["N", 0.6667, 0.3333, 0.5325], ["N", 0.8333, 0.6667, 0.5325], ["N", 0.8333, 0.1667, 0.5325], ["Ga", 0.0, 0.5, 0.4905], ["Ga", 0.1667, 0.8333, 0.4905], ["Ga", 0.0, 0.0, 0.4905], ["Ga", 0.1667, 0.3333, 0.4905], ["Ga", 0.3333, 0.6667, 0.4905], ["Ga", 0.3333, 0.1667, 0.4905], ["Ga", 0.5, 0.5, 0.4905], ["Ga", 0.6667, 0.8333, 0.4905], ["Ga", 0.5, 0.0, 0.4905], ["Ga", 0.6667, 0.3333, 0.4905], ["Ga", 0.8333, 0.6667, 0.4905], ["Ga", 0.8333, 0.1667, 0.4905], ["N", 0.1667, 0.6667, 0.4768], ["N", 0.3333, 1.0, 0.4768], ["N", 0.1667, 0.1667, 0.4768], ["N", 0.3333, 0.5, 0.4768], ["N", 0.5, 0.8333, 0.4768], ["N", 0.5, 0.3333, 0.4768], ["N", 0.6667, 0.6667, 0.4768], ["N", 0.8333, 1.0, 0.4768], ["N", 0.6667, 0.1667, 0.4768], ["N", 0.8333, 0.5, 0.4768], ["N", 0.0, 0.8333, 0.4768], ["N", 1.0, 0.3333, 0.4768], ["Ga", 0.1667, 0.6667, 0.4348], ["Ga", 0.3333, 1.0, 0.4348], ["Ga", 0.1667, 0.1667, 0.4348], ["Ga", 0.3333, 0.5, 0.4348], ["Ga", 0.5, 0.8333, 0.4348], ["Ga", 0.5, 0.3333, 0.4348], ["Ga", 0.6667, 0.6667, 0.4348], ["Ga", 0.8333, 1.0, 0.4348], ["Ga", 0.6667, 0.1667, 0.4348], ["Ga", 0.8333, 0.5, 0.4348], ["Ga", 0.0, 0.8333, 0.4348], ["Ga", 1.0, 0.3333, 0.4348], ["N", 0.0, 0.5, 0.421], ["N", 0.1667, 0.8333, 0.421], ["N", 0.0, 0.0, 0.421], ["N", 0.1667, 0.3333, 0.421], ["N", 0.3333, 0.6667, 0.421], ["N", 0.3333, 0.1667, 0.421], ["N", 0.5, 0.5, 0.421], ["N", 0.6667, 0.8333, 0.421], ["N", 0.5, 0.0, 0.421], ["N", 0.6667, 0.3333, 0.421], ["N", 0.8333, 0.6667, 0.421], ["N", 0.8333, 0.1667, 0.421], ["Ga", 0.0, 0.5, 0.3791], ["Ga", 0.1667, 0.8333, 0.3791], ["Ga", 0.0, 0.0, 0.3791], ["Ga", 0.1667, 0.3333, 0.3791], ["Ga", 0.3333, 0.6667, 0.3791], ["Ga", 0.3333, 0.1667, 0.3791], ["Ga", 0.5, 0.5, 0.3791], ["Ga", 0.6667, 0.8333, 0.3791], ["Ga", 0.5, 0.0, 0.3791], ["Ga", 0.6667, 0.3333, 0.3791], ["Ga", 0.8333, 0.6667, 0.3791], ["Ga", 0.8333, 0.1667, 0.3791], ["N", 0.1667, 0.6667, 0.3653], ["N", 0.3333, 1.0, 0.3653], ["N", 0.1667, 0.1667, 0.3653], ["N", 0.3333, 0.5, 0.3653], ["N", 0.5, 0.8333, 0.3653], ["N", 0.5, 0.3333, 0.3653], ["N", 0.6667, 0.6667, 0.3653], ["N", 0.8333, 1.0, 0.3653], ["N", 0.6667, 0.1667, 0.3653], ["N", 0.8333, 0.5, 0.3653], ["N", 0.0, 0.8333, 0.3653], ["N", 1.0, 0.3333, 0.3653], ["H", 0.3333, 1.0, 0.3434], ["H", 0.1667, 0.1667, 0.3434], ["H", 0.3333, 0.5, 0.3434], ["H", 0.5, 0.8333, 0.3434], ["H", 0.6667, 0.6667, 0.3434], ["H", 0.6667, 0.1667, 0.3434], ["H", 0.8333, 0.5, 0.3434], ["H", 0.0, 0.8333, 0.3434], ["H", 1.0, 0.3333, 0.3434], ["Ga", 0.9989, 0.5039, 0.9996], ["Ga", 0.1673, 0.8356, 0.0021], ["Ga", 0.0009, 0.0001, 0.9992], ["Ga", 0.1688, 0.3311, 0.0013], ["Ga", 0.329, 0.6651, 0.0015], ["Ga", 0.3409, 0.1682, 0.9986], ["Ga", 0.498, 0.5028, 0.0001], ["Ga", 0.6651, 0.8272, 0.0011], ["Ga", 0.5009, 0.9998, 0.9998], ["Ga", 0.6704, 0.3343, 0.001], ["Ga", 0.8247, 0.6598, 0.0001], ["Ga", 0.8328, 0.1638, 0.9979], ["N", 0.1635, 0.6671, 0.0148], ["N", 0.3366, 0.0019, 0.0142], ["N", 0.1712, 0.1642, 0.0135], ["N", 0.3302, 0.4994, 0.0149], ["N", 0.4986, 0.8322, 0.0134], ["N", 0.5024, 0.3361, 0.0129], ["N", 0.6638, 0.6639, 0.0154], ["N", 0.8338, 0.9991, 0.0131], ["N", 0.6693, 0.1653, 0.0136], ["N", 0.8342, 0.4996, 0.0147], ["N", 0.9949, 0.8304, 0.0128], ["N", 0.9986, 0.3335, 0.0119], ["Ga", 0.1659, 0.6663, 0.0561], ["Ga", 0.3345, 0.001, 0.0557], ["Ga", 0.1678, 0.166, 0.0554], ["Ga", 0.3332, 0.5, 0.0561], ["Ga", 0.4999, 0.8335, 0.0555], ["Ga", 0.5, 0.3338, 0.0552], ["Ga", 0.6663, 0.6661, 0.0563], ["Ga", 0.8337, 0.0003, 0.0552], ["Ga", 0.6675, 0.1663, 0.0554], ["Ga", 0.8337, 0.5002, 0.0559], ["Ga", 0.9985, 0.8328, 0.0552], ["Ga", 0.9992, 0.3334, 0.0548], ["N", 0.0, 0.5, 0.0694], ["N", 0.1667, 0.8333, 0.0694], ["N", 0.0, 0.0, 0.0694], ["N", 0.1667, 0.3333, 0.0694], ["N", 0.3333, 0.6667, 0.0694], ["N", 0.3333, 0.1667, 0.0694], ["N", 0.5, 0.5, 0.0694], ["N", 0.6667, 0.8333, 0.0694], ["N", 0.5, 0.0, 0.0694], ["N", 0.6667, 0.3333, 0.0694], ["N", 0.8333, 0.6667, 0.0694], ["N", 0.8333, 0.1667, 0.0694], ["Ga", 0.0, 0.5, 0.1114], ["Ga", 0.1667, 0.8333, 0.1114], ["Ga", 0.0, 0.0, 0.1114], ["Ga", 0.1667, 0.3333, 0.1114], ["Ga", 0.3333, 0.6667, 0.1114], ["Ga", 0.3333, 0.1667, 0.1114], ["Ga", 0.5, 0.5, 0.1114], ["Ga", 0.6667, 0.8333, 0.1114], ["Ga", 0.5, 0.0, 0.1114], ["Ga", 0.6667, 0.3333, 0.1114], ["Ga", 0.8333, 0.6667, 0.1114], ["Ga", 0.8333, 0.1667, 0.1114], ["N", 0.1667, 0.6667, 0.1252], ["N", 0.3333, 1.0, 0.1252], ["N", 0.1667, 0.1667, 0.1252], ["N", 0.3333, 0.5, 0.1252], ["N", 0.5, 0.8333, 0.1252], ["N", 0.5, 0.3333, 0.1252], ["N", 0.6667, 0.6667, 0.1252], ["N", 0.8333, 1.0, 0.1252], ["N", 0.6667, 0.1667, 0.1252], ["N", 0.8333, 0.5, 0.1252], ["N", 0.0, 0.8333, 0.1252], ["N", 1.0, 0.3333, 0.1252], ["Ga", 0.1667, 0.6667, 0.1672], ["Ga", 0.3333, 1.0, 0.1672], ["Ga", 0.1667, 0.1667, 0.1672], ["Ga", 0.3333, 0.5, 0.1672], ["Ga", 0.5, 0.8333, 0.1672], ["Ga", 0.5, 0.3333, 0.1672], ["Ga", 0.6667, 0.6667, 0.1672], ["Ga", 0.8333, 1.0, 0.1672], ["Ga", 0.6667, 0.1667, 0.1672], ["Ga", 0.8333, 0.5, 0.1672], ["Ga", 0.0, 0.8333, 0.1672], ["Ga", 1.0, 0.3333, 0.1672], ["N", 0.0, 0.5, 0.1809], ["N", 0.1667, 0.8333, 0.1809], ["N", 0.0, 0.0, 0.1809], ["N", 0.1667, 0.3333, 0.1809], ["N", 0.3333, 0.6667, 0.1809], ["N", 0.3333, 0.1667, 0.1809], ["N", 0.5, 0.5, 0.1809], ["N", 0.6667, 0.8333, 0.1809], ["N", 0.5, 0.0, 0.1809], ["N", 0.6667, 0.3333, 0.1809], ["N", 0.8333, 0.6667, 0.1809], ["N", 0.8333, 0.1667, 0.1809], ["Ga", 0.0, 0.5, 0.2229], ["Ga", 0.1667, 0.8333, 0.2229], ["Ga", 0.0, 0.0, 0.2229], ["Ga", 0.1667, 0.3333, 0.2229], ["Ga", 0.3333, 0.6667, 0.2229], ["Ga", 0.3333, 0.1667, 0.2229], ["Ga", 0.5, 0.5, 0.2229], ["Ga", 0.6667, 0.8333, 0.2229], ["Ga", 0.5, 0.0, 0.2229], ["Ga", 0.6667, 0.3333, 0.2229], ["Ga", 0.8333, 0.6667, 0.2229], ["Ga", 0.8333, 0.1667, 0.2229], ["N", 0.1667, 0.6667, 0.2366], ["N", 0.3333, 1.0, 0.2366], ["N", 0.1667, 0.1667, 0.2366], ["N", 0.3333, 0.5, 0.2366], ["N", 0.5, 0.8333, 0.2366], ["N", 0.5, 0.3333, 0.2366], ["N", 0.6667, 0.6667, 0.2366], ["N", 0.8333, 1.0, 0.2366], ["N", 0.6667, 0.1667, 0.2366], ["N", 0.8333, 0.5, 0.2366], ["N", 0.0, 0.8333, 0.2366], ["N", 1.0, 0.3333, 0.2366], ["H", 0.3333, 1.0, 0.2585], ["H", 0.1667, 0.1667, 0.2585], ["H", 0.3333, 0.5, 0.2585], ["H", 0.5, 0.8333, 0.2585], ["H", 0.6667, 0.6667, 0.2585], ["H", 0.6667, 0.1667, 0.2585], ["H", 0.8333, 0.5, 0.2585], ["H", 0.0, 0.8333, 0.2585], ["H", 1.0, 0.3333, 0.2585], ["In", 0.3671, 0.8627, 0.6577], ["O", 0.0225, 0.5577, 0.749], ["O", 0.1794, 0.8487, 0.9627], ["O", 0.2877, 0.8401, 0.6964], ["In", 0.4814, 0.3086, 0.6706], ["O", 0.4463, 0.9871, 0.7401], ["O", 0.9741, 0.0459, 0.7495], ["O", 0.8441, 0.1397, 0.9573], ["O", 0.7362, 0.3161, 0.9081], ["O", 0.128, 0.1189, 0.9072], ["O", 0.9898, 0.5386, 0.9597], ["Hf", 0.3143, 0.5035, 0.6659], ["O", 0.2055, 0.0774, 0.8532], ["O", 0.1703, 0.3421, 0.8588], ["Hf", 0.07, 0.1366, 0.8662], ["O", 0.9953, 0.5775, 0.9039], ["Hf", 0.1405, 0.1494, 0.7758], ["O", 0.1696, 0.3323, 0.6423], ["Hf", 0.2923, 0.0149, 0.7218], ["O", 0.5249, 0.0151, 0.9601], ["O", 0.2002, 0.5191, 0.6975], ["O", 0.617, 0.2968, 0.7449], ["O", 0.6399, 0.2334, 0.8501], ["Hf", 0.8091, 0.9766, 0.7255], ["O", 0.3244, 0.2986, 0.7972], ["Hf", 0.5501, 0.1799, 0.9345], ["O", 0.1199, 0.6748, 0.7968], ["O", 0.1831, 0.8414, 0.6399], ["O", 0.9226, 0.3702, 0.8623], ["O", 0.3732, 0.1589, 0.9588], ["Hf", 0.5015, 0.8545, 0.755], ["O", 0.2966, 0.3274, 0.6908], ["Hf", 0.7633, 0.1886, 0.8798], ["O", 0.9323, 0.3692, 0.8004], ["In", 0.5621, 0.3555, 0.8784], ["Hf", 0.6352, 0.1631, 0.7209], ["O", 0.1746, 0.3235, 0.9618], ["O", 0.6698, 0.4417, 0.8001], ["O", 0.6056, 0.437, 0.9201], ["Hf", 0.4997, 0.3037, 0.7758], ["O", 0.832, 0.6709, 0.6434], ["O", 0.7843, 0.3039, 0.6949], ["O", 0.495, 0.4772, 0.7488], ["Hf", 0.021, 0.1821, 0.9347], ["O", 0.8085, 0.5594, 0.8558], ["O", 0.3374, 0.6675, 0.6412], ["Hf", 0.2819, 0.7382, 0.8224], ["O", 0.2777, 0.5603, 0.8043], ["O", 0.7129, 0.0393, 0.8476], ["O", 0.5512, 0.0003, 0.6398], ["Hf", 0.1254, 0.1545, 0.6691], ["O", 0.253, 0.6316, 0.9105], ["Hf", 0.1528, 0.6905, 0.9365], ["O", 0.2877, 0.6493, 0.9627], ["O", 0.0397, 0.0966, 0.8182], ["In", 0.188, 0.0155, 0.9378], ["O", 0.9235, 0.8867, 0.8628], ["In", 0.3177, 0.4703, 0.7311], ["In", 0.0234, 0.824, 0.6667], ["Hf", 0.6637, 0.624, 0.7281], ["O", 0.4019, 0.9295, 0.8457], ["O", 0.6604, 0.8046, 0.9621], ["O", 0.778, 0.7961, 0.6969], ["O", 0.666, 0.5079, 0.6897], ["In", 0.691, 0.609, 0.8238], ["O", 0.8274, 0.6632, 0.7488], ["Hf", 0.8104, 0.4944, 0.9332], ["O", 0.6562, 0.3558, 0.6426], ["O", 0.1511, 0.345, 0.7595], ["O", 0.9672, 0.4887, 0.6408], ["O", 0.1551, 0.8536, 0.9073], ["Hf", 0.0984, 0.4803, 0.779], ["O", 0.5045, 0.1498, 0.7971], ["Hf", 0.6604, 0.6675, 0.6646], ["O", 0.4586, 0.5649, 0.9092], ["In", 0.2951, 0.9806, 0.8747], ["O", 0.6923, 0.3252, 0.962], ["O", 0.1442, 0.826, 0.7381], ["O", 0.3116, 0.1809, 0.6434], ["O", 0.1208, 0.8028, 0.8484], ["O", 0.4911, 0.6126, 0.6922], ["Hf", 0.1121, 0.4793, 0.8807], ["O", 0.1214, 0.9483, 0.7848], ["Hf", 0.8302, 0.4621, 0.6697], ["O", 0.684, 0.8355, 0.6407], ["O", 0.4693, 0.8666, 0.797], ["Hf", 0.1486, 0.6597, 0.7154], ["O", 0.0257, 0.0252, 0.9596], ["O", 0.6432, 0.7903, 0.7436], ["O", 0.2437, 0.6246, 0.8555], ["Hf", 0.5623, 0.05, 0.822], ["O", 0.6867, 0.8292, 0.9075], ["In", 0.8115, 0.4083, 0.827], ["O", 0.6505, 0.9958, 0.6969], ["O", 0.8973, 0.7398, 0.8067], ["Hf", 0.751, 0.0241, 0.661], ["Hf", 0.9573, 0.7178, 0.8798], ["O", 0.9883, 0.6426, 0.6901], ["O", 0.4252, 0.1575, 0.8992], ["Hf", 0.0501, 0.918, 0.8245], ["In", 0.7104, 0.8594, 0.8648], ["O", 0.704, 0.0527, 0.7488], ["O", 0.0102, 0.9935, 0.6412], ["O", 0.612, 0.7349, 0.8311], ["O", 0.8459, 0.1863, 0.638], ["O", 0.1477, 0.0077, 0.6918], ["In", 0.334, 0.4365, 0.8288], ["O", 0.5075, 0.4513, 0.8484], ["O", 0.7666, 0.6081, 0.9629], ["O", 0.4653, 0.1448, 0.6961], ["O", 0.6047, 0.056, 0.9071], ["O", 0.9073, 0.1336, 0.8933], ["Hf", 0.005, 0.7319, 0.7697], ["Hf", 0.6352, 0.6438, 0.9318], ["O", 0.8241, 0.6756, 0.9112], ["O", 0.2999, 0.1593, 0.7499], ["O", 0.9276, 0.087, 0.6878], ["O", 0.472, 0.5265, 0.9623], ["In", 0.6615, 0.9581, 0.9375], ["Hf", 0.3077, 0.5082, 0.9365], ["O", 0.4901, 0.508, 0.6417], ["O", 0.3241, 0.6712, 0.7444], ["O", 0.1224, 0.3706, 0.9142]]}, "definitions": "The barrier for holes is the channel's valence edge less the insulator's, and that for electrons is the insulator's conduction edge less the channel's. By our own rule, the glass's valence edge passes over one filled level for every 20 anions, which in oxides usually puts it 0.2 to 0.7 eV under the highest, and with nitrogen can put it further. Its conduction edge passes over up to as many empty levels that are spread over fewer than ten atoms.", "run_times": ["r²SCAN and HSE06 on the channel's crystal (4 atoms): 11 s on 16 vCPUs (Intel Xeon).", "melt, quench and vibrations of the glass with PET-MAD, 6 runs (114 atoms): 968 to 2,428 s each on 4 vCPUs (AMD EPYC, Intel Xeon).", "r²SCAN relaxation of the glass in the DFT code, 6 runs (114 atoms): 215 to 693 s each on 16 vCPUs (AMD EPYC, Intel Xeon).", "levels of the glass in the DFT code, once with HSE06 and twice with dielectric-dependent PBE0, 6 runs (114 atoms): 600 to 2,078 s each on 16 vCPUs (AMD EPYC, Intel Xeon).", "melt and quench of the insulator on the channel with PET-MAD, 10 runs (291 atoms): 812 to 2,088 s each on 16 vCPUs (AMD EPYC, Intel Xeon).", "r²SCAN relaxation of the stack in the DFT code, 10 runs (381 atoms): 445 to 1,617 s each on 16 vCPUs (AMD EPYC, Intel Xeon)."]}